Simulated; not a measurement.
{"subject": "A step of wet etching: the Si–O bond of Si(OH)₃–OSi(CH₃)₃, attacked in water by water, with 3 further water molecules", "context": "The cluster is a free molecule that stands for one site of a silylated oxide or low-k film, with no lattice to hold it. The etchant is met in rinses and every aqueous bath. Clusters and etchants are crossed systematically, so this needn't be a workable etch, and one step's rate isn't a film's etch rate.", "cluster_smiles": "C[Si](C)(C)[O:2][Si:1](O)(O)O", "etchant_smiles": "[OH2:3]", "numbered_atoms": "1 is the centre, 2 leaves it, and 3 or an atom like it attacks. Protons on N, O, S and halogens are free to move, so the names are of the starting forms.", "total_charge": 0, "method": {"search": "A learned potential (OrbMol-v2), with a correction for the solvent that we fitted to DFT, searched at random for the complexes, intermediates and saddles, with protons passing directly or by way of the other molecules. It kept only paths on which the named etchant breaks the named bond, though a water may bind the centre too, and which leave the cluster's other bonds whole. So an attack by another of the molecules, on another bond or on a capping group may be faster. Most of that search ran on a quicker network that we taught to copy the potential, which then refined the lowest. All structures are closed shells, so no path by way of radicals, or of the solid's own electrons and holes, was searched.", "structures_and_vibrations": "B3LYP-D4 in PySCF, in a C-PCM continuum of water with SMD's radii (but at least 2 Å for metals), then converged the lowest candidates, followed each saddle downhill to both its ends by relaxations in short steps, and gave the vibrations, by differences of its forces. Its basis is def2-SVP on H to F, and def2-TZVP on heavier atoms without the main groups' f functions, with diffuse functions on N, chalcogens and halogens. Every structure, vibration and energy here is from DFT or beyond. ", "energies": "Final energies are single points by PySCF, in the def2-TZVPD basis with density fitting, in SMD's continuum of water at 25 °C, with SMD18's radii for Br and I and at least 2 Å for each metal. Elements past Kr have def2's scalar-relativistic core potentials, and there is no other relativity, no spin–orbit coupling and no counterpoise correction. The second continuum is C-PCM, with 1.2 times the van der Waals radii (1.32 Å for H, and at least 2.4 Å for metals) and no surface tensions. The values in a vacuum are on the same structures. There most ions with two or more negative charges don't bind their last electrons, which only the basis holds in. CCSD(T) is a composite estimate of its basis limit in a vacuum, with ωB97M-V's solvation energy added: Hartree–Fock in quadruple zeta, MP2's correlation extrapolated from triple and quadruple zeta (both by PySCF), and Psi4's DLPNO-CCSD(T) less its local MP2 in triple zeta, with its normal cut-offs, but for a tight one on pairs and looser ones on triples. The bases are jun-cc-pV(n+d)Z for H, B to F and Al to Cl, cc-pwCVnZ for the d block, and aug-cc-pwCVnZ less its highest diffuse shell for the heavier p block, with core potentials from Cu on. The d block's outer cores and the heavier p block's d shells are correlated, and other cores are frozen. On 14 small reactions of ours, the local approximation was 0.014 eV (0.6% of their mean size) from canonical CCSD(T) on average, and at most 0.04 eV (3%), and bound every complex a little too weakly.", "charges_and_bond_orders": "Charges, Wiberg's bond orders (both in intrinsic atomic orbitals) and frontier levels are ωB97M-V's in SMD. Atoms are numbered by their lines in that point's own structure, and angles are in degrees.", "free_energies": "A free energy adds to each method's energy the zero-point and thermal terms of a rigid rotor and harmonic oscillator, with Grimme's free-rotor entropy for soft modes, at 1 mol/L. Each state is the lowest arrangement that was found for it, with no symmetry number or entropy of conformers, so values are for one bond. Changes of conformer and of hydrogen bonds, the moves of protons away from an intermediate's centre or within the reactants' and products' complexes, and a metal's uptake of water are all taken to be fast.", "barriers_and_rates": "The barrier is the largest rise in free energy along the path, from the separate reactants, their complex, or any intermediate that is reached before that rise's top. B3LYP-D4, with estimated thermal terms, judges which minima off the path are so reached. But where such a minimum seemed deep enough to raise the barrier, and its way in lay within about 30 kJ/mol of that top, ωB97M-V at 25 °C settles it for all methods. Every method's barrier is along the path that is lowest by ωB97M-V, which needn't be its own lowest. Rates are Eyring's, with no tunnelling or recrossing. The continuum is that of pure water at 25 °C at every temperature, which is a rough stand-in for a hot or concentrated bath, and its own entropy is counted in the energy. Bringing molecules together costs a gas's entropy here, so a barrier from the separate reactants probably grows too fast with temperature, by roughly 15 kJ/mol in 100 K, and these rates give no reliable activation energy."}, "known_errors": "These calculations missed their check against measurements, in every method. On 31 measured rates of molecules in water, ωB97M-V's barriers are 13 kJ/mol (17%) off on average, which is over a hundredfold in rate. It orders 49 of 53 clearly different pairs of molecules' rates rightly, but its differences are about as far off as the measured ones are large. Against 19 etch rates of Si, Ge and their compounds, each taken as one site's barrier, it's 27 kJ/mol (30%) off, and orders only 16 of 21 clear pairs rightly, so it doesn't predict selectivities. Its 22 activation energies are 30 kJ/mol (51%) too low on average. No molecule tested an oxidation, fluoride's attack on Si, or any bond of Si or Ge but Si–O, and nothing tested HfO₂, ZrO₂, a low-k film or any III–V compound but AlN. For Si–O bonds, ωB97M-V's barriers are 13 kJ/mol (19%) too high on average for four methylsiloxanes with H₃O⁺ and OH⁻, but 30 (30%) too low against six etch rates of silica. In our own tests, three new searches in place of the one, with an earlier and less thorough way of following them up, moved 102 barriers by 4 kJ/mol (6%) on average, 13 of them by over 10, and by at most 26. Converging and vibrating the structures again in a triple-zeta basis on every atom moved 21 smaller cases' barriers by 1.2 kJ/mol (1.4%) on average, and by at most 4. The forces leave out the grid's response. Adding it, on a finer grid, moved 34 structures' free energies by 0.3 kJ/mol on average (0.4% of a typical barrier), and by at most 3.", "separate_reactants": {"about": "The zero of every level is the cluster alone at 1 mol/L, and the etchant together with its waters at 13.8 mol/L, which is pure water's 55.3 shared among such clusters, each in the continuum.", "cluster": {"centre": "Si6", "centre's_charge": 1.96, "centre's_neighbours": [{"atoms": "Si6–O5", "group": "O(Si), which leaves", "length_ang": 1.61, "bond_order": 0.76, "charge": -1.01, "hydrogen_bonds_accepted": 0}, {"atoms": "Si6–O7", "group": "OH", "length_ang": 1.638, "bond_order": 0.74, "charge": -0.92, "hydrogen_bonds_accepted": 0, "angle_from_the_leaving_atom": 113}, {"atoms": "Si6–O8", "group": "OH", "length_ang": 1.643, "bond_order": 0.73, "charge": -0.92, "hydrogen_bonds_accepted": 0, "angle_from_the_leaving_atom": 106}, {"atoms": "Si6–O9", "group": "OH", "length_ang": 1.637, "bond_order": 0.75, "charge": -0.92, "hydrogen_bonds_accepted": 0, "angle_from_the_leaving_atom": 112}], "highest_filled_eV": -10.325, "lowest_empty_eV": 0.655, "imaginary_modes_counted_as_real_per_cm": ["32i"]}, "etchant_with_its_waters": {"molecules": "4 H₂O", "highest_filled_eV": -11.552}}, "mechanism": "associative: the centre takes a new group, and the bond breaks afterwards", "lowest_path_found": [{"point": "the reactants' complex", "molecules": "Si₂C₃H₁₂O₄ + 4 H₂O", "free_energy_at_25_C_kJ_per_mol": {"ωB97M-V": 12.1, "PBE0-D3(BJ)": 6.7, "r²SCAN-D4": 6.1, "LC-ωPBE-D3(BJ)": 11.7, "ωB97M-V in C-PCM": 16.0}, "energy_without_thermal_terms_by_ωB97M-V_kJ_per_mol": -44.7, "centre": "Si6", "centre's_charge": 1.93, "centre's_neighbours": [{"atoms": "Si6–O5", "group": "O(Si), which leaves", "length_ang": 1.638, "bond_order": 0.7, "charge": -1.0, "hydrogen_bonds_accepted": 1}, {"atoms": "Si6–O7", "group": "OH", "length_ang": 1.63, "bond_order": 0.77, "charge": -0.95, "hydrogen_bonds_accepted": 0, "angle_from_the_leaving_atom": 110}, {"atoms": "Si6–O8", "group": "OH", "length_ang": 1.641, "bond_order": 0.74, "charge": -0.91, "hydrogen_bonds_accepted": 0, "angle_from_the_leaving_atom": 111}, {"atoms": "Si6–O9", "group": "OH", "length_ang": 1.626, "bond_order": 0.78, "charge": -0.94, "hydrogen_bonds_accepted": 0, "angle_from_the_leaving_atom": 109}], "imaginary_modes_counted_as_real_per_cm": ["16i"]}, {"point": "saddle 1", "what": "Between the two ends of its descents, Si6–O12 forms, H28 moves from O12 to O11 and H29 moves from O11 to O13.", "unstable_mode_per_cm": "698i", "that_mode_mostly_changes": ["O13–H29", "O11–H29"], "free_energy_at_25_C_kJ_per_mol": {"ωB97M-V": 95.2, "PBE0-D3(BJ)": 88.0, "r²SCAN-D4": 77.4, "LC-ωPBE-D3(BJ)": 92.8, "ωB97M-V in C-PCM": 103.2}, "energy_without_thermal_terms_by_ωB97M-V_kJ_per_mol": 33.3, "note": "By ωB97M-V, with the thermal terms, it lies under a neighbouring minimum, and so is no barrier from that side.", "centre": "Si6", "centre's_charge": 1.86, "centre's_neighbours": [{"atoms": "Si6–O5", "group": "O(Si), which leaves", "length_ang": 1.726, "bond_order": 0.59, "charge": -1.03, "hydrogen_bonds_accepted": 0}, {"atoms": "Si6–O7", "group": "OH", "length_ang": 1.701, "bond_order": 0.64, "charge": -0.88, "hydrogen_bonds_accepted": 1, "angle_from_the_leaving_atom": 92}, {"atoms": "Si6–O8", "group": "OH", "length_ang": 1.689, "bond_order": 0.7, "charge": -0.92, "hydrogen_bonds_accepted": 0, "angle_from_the_leaving_atom": 94}, {"atoms": "Si6–O9", "group": "OH", "length_ang": 1.714, "bond_order": 0.63, "charge": -0.88, "hydrogen_bonds_accepted": 1, "angle_from_the_leaving_atom": 91}, {"atoms": "Si6–O12", "group": "OH", "length_ang": 1.811, "bond_order": 0.51, "charge": -0.87, "hydrogen_bonds_accepted": 1, "angle_from_the_leaving_atom": 178}], "other_changing_bonds": [{"atoms": "O11–H28", "length_ang": 1.051, "bond_order": 0.61}, {"atoms": "O11–H29", "length_ang": 1.201, "bond_order": 0.43}, {"atoms": "O12–H28", "length_ang": 1.471, "bond_order": 0.23}, {"atoms": "O13–H29", "length_ang": 1.223, "bond_order": 0.41}]}, {"point": "intermediate 1", "what": "an adduct", "molecules": "Si₂C₃H₁₃O₅⁻ + H₃O⁺ + 2 H₂O", "free_energy_at_25_C_kJ_per_mol": {"ωB97M-V": 99.0, "PBE0-D3(BJ)": 93.9, "r²SCAN-D4": 85.1, "LC-ωPBE-D3(BJ)": 98.4, "ωB97M-V in C-PCM": 107.3}, "energy_without_thermal_terms_by_ωB97M-V_kJ_per_mol": 28.4, "centre": "Si6", "centre's_charge": 1.86, "centre's_neighbours": [{"atoms": "Si6–O5", "group": "O(Si), which leaves", "length_ang": 1.73, "bond_order": 0.59, "charge": -1.03, "hydrogen_bonds_accepted": 0}, {"atoms": "Si6–O7", "group": "OH", "length_ang": 1.705, "bond_order": 0.64, "charge": -0.88, "hydrogen_bonds_accepted": 1, "angle_from_the_leaving_atom": 91}, {"atoms": "Si6–O8", "group": "OH", "length_ang": 1.69, "bond_order": 0.7, "charge": -0.92, "hydrogen_bonds_accepted": 0, "angle_from_the_leaving_atom": 93}, {"atoms": "Si6–O9", "group": "OH", "length_ang": 1.729, "bond_order": 0.6, "charge": -0.86, "hydrogen_bonds_accepted": 1, "angle_from_the_leaving_atom": 90}, {"atoms": "Si6–O12", "group": "OH", "length_ang": 1.784, "bond_order": 0.54, "charge": -0.9, "hydrogen_bonds_accepted": 1, "angle_from_the_leaving_atom": 178}]}, {"point": "saddle 2", "what": "Between the two ends of its descents, H29 moves from O13 to O5.", "unstable_mode_per_cm": "358i", "that_mode_mostly_changes": ["O5–H29", "O13–H29"], "free_energy_at_25_C_kJ_per_mol": {"ωB97M-V": 93.9, "PBE0-D3(BJ)": 90.8, "r²SCAN-D4": 81.8, "LC-ωPBE-D3(BJ)": 93.5, "ωB97M-V in C-PCM": 99.8}, "energy_without_thermal_terms_by_ωB97M-V_kJ_per_mol": 31.7, "note": "By ωB97M-V, with the thermal terms, it lies under a neighbouring minimum, and so is no barrier from that side.", "centre": "Si6", "centre's_charge": 1.86, "centre's_neighbours": [{"atoms": "Si6–O5", "group": "O(Si), which leaves", "length_ang": 1.812, "bond_order": 0.48, "charge": -0.92, "hydrogen_bonds_accepted": 1}, {"atoms": "Si6–O7", "group": "OH", "length_ang": 1.702, "bond_order": 0.66, "charge": -0.88, "hydrogen_bonds_accepted": 1, "angle_from_the_leaving_atom": 88}, {"atoms": "Si6–O8", "group": "OH", "length_ang": 1.765, "bond_order": 0.59, "charge": -0.96, "hydrogen_bonds_accepted": 0, "angle_from_the_leaving_atom": 179}, {"atoms": "Si6–O9", "group": "OH", "length_ang": 1.676, "bond_order": 0.69, "charge": -0.91, "hydrogen_bonds_accepted": 0, "angle_from_the_leaving_atom": 89}, {"atoms": "Si6–O11", "group": "OH", "length_ang": 1.701, "bond_order": 0.65, "charge": -0.88, "hydrogen_bonds_accepted": 1, "angle_from_the_leaving_atom": 88}], "other_changing_bonds": [{"atoms": "O5–H29", "length_ang": 1.297, "bond_order": 0.34}, {"atoms": "O13–H29", "length_ang": 1.142, "bond_order": 0.49}], "other_imaginary_modes_counted_as_real_per_cm": ["11i"]}, {"point": "intermediate 2", "what": "an adduct", "molecules": "Si₂C₃H₁₄O₅ + 3 H₂O", "free_energy_at_25_C_kJ_per_mol": {"ωB97M-V": 77.7, "PBE0-D3(BJ)": 81.7, "r²SCAN-D4": 75.3, "LC-ωPBE-D3(BJ)": 80.8, "ωB97M-V in C-PCM": 81.5}, "energy_without_thermal_terms_by_ωB97M-V_kJ_per_mol": 13.3, "centre": "Si6", "centre's_charge": 1.88, "centre's_neighbours": [{"atoms": "Si6–O5", "group": "OH(Si), which leaves", "length_ang": 1.977, "bond_order": 0.34, "charge": -0.82, "hydrogen_bonds_accepted": 0}, {"atoms": "Si6–O7", "group": "OH", "length_ang": 1.679, "bond_order": 0.68, "charge": -0.89, "hydrogen_bonds_accepted": 1, "angle_from_the_leaving_atom": 86}, {"atoms": "Si6–O8", "group": "OH", "length_ang": 1.663, "bond_order": 0.71, "charge": -0.91, "hydrogen_bonds_accepted": 0, "angle_from_the_leaving_atom": 84}, {"atoms": "Si6–O9", "group": "OH", "length_ang": 1.678, "bond_order": 0.68, "charge": -0.88, "hydrogen_bonds_accepted": 1, "angle_from_the_leaving_atom": 84}, {"atoms": "Si6–O11", "group": "OH", "length_ang": 1.714, "bond_order": 0.64, "charge": -0.95, "hydrogen_bonds_accepted": 0, "angle_from_the_leaving_atom": 176}]}, {"point": "saddle 3", "what": "Between the two ends of its descents, Si6–O5 breaks.", "unstable_mode_per_cm": "135i", "that_mode_mostly_changes": ["O5–Si6"], "free_energy_at_25_C_kJ_per_mol": {"ωB97M-V": 75.7, "PBE0-D3(BJ)": 81.2, "r²SCAN-D4": 75.0, "LC-ωPBE-D3(BJ)": 81.4, "ωB97M-V in C-PCM": 78.5}, "energy_without_thermal_terms_by_ωB97M-V_kJ_per_mol": 14.9, "note": "By ωB97M-V, with the thermal terms, it lies under a neighbouring minimum, and so is no barrier from that side.", "centre": "Si6", "centre's_charge": 1.9, "centre's_neighbours": [{"atoms": "Si6–O5", "group": "OH(Si), which leaves", "length_ang": 2.234, "bond_order": 0.22, "charge": -0.85, "hydrogen_bonds_accepted": 0}, {"atoms": "Si6–O7", "group": "OH", "length_ang": 1.662, "bond_order": 0.7, "charge": -0.89, "hydrogen_bonds_accepted": 1, "angle_from_the_leaving_atom": 81}, {"atoms": "Si6–O8", "group": "OH", "length_ang": 1.65, "bond_order": 0.73, "charge": -0.9, "hydrogen_bonds_accepted": 0, "angle_from_the_leaving_atom": 81}, {"atoms": "Si6–O9", "group": "OH", "length_ang": 1.663, "bond_order": 0.7, "charge": -0.88, "hydrogen_bonds_accepted": 1, "angle_from_the_leaving_atom": 81}, {"atoms": "Si6–O11", "group": "OH", "length_ang": 1.684, "bond_order": 0.68, "charge": -0.94, "hydrogen_bonds_accepted": 0, "angle_from_the_leaving_atom": 176}]}, {"point": "the products' complex", "molecules": "SiC₃H₁₀O + SiH₄O₄ + 3 H₂O", "free_energy_at_25_C_kJ_per_mol": {"ωB97M-V": 26.6, "PBE0-D3(BJ)": 20.2, "r²SCAN-D4": 19.1, "LC-ωPBE-D3(BJ)": 27.3, "ωB97M-V in C-PCM": 28.6}, "energy_without_thermal_terms_by_ωB97M-V_kJ_per_mol": -26.4, "centre": "Si6", "centre's_charge": 1.95, "centre's_neighbours": [{"atoms": "Si6–O5", "group": "OH(Si), which leaves", "length_ang": 3.694, "bond_order": 0, "charge": -0.88, "hydrogen_bonds_accepted": 1}, {"atoms": "Si6–O7", "group": "OH", "length_ang": 1.651, "bond_order": 0.7, "charge": -0.89, "hydrogen_bonds_accepted": 1}, {"atoms": "Si6–O8", "group": "OH", "length_ang": 1.624, "bond_order": 0.78, "charge": -0.95, "hydrogen_bonds_accepted": 0}, {"atoms": "Si6–O9", "group": "OH", "length_ang": 1.639, "bond_order": 0.74, "charge": -0.92, "hydrogen_bonds_accepted": 0}, {"atoms": "Si6–O13", "group": "OH", "length_ang": 1.626, "bond_order": 0.78, "charge": -0.94, "hydrogen_bonds_accepted": 0}], "imaginary_modes_counted_as_real_per_cm": ["25i"]}], "barrier": {"at_25_C_kJ_per_mol": {"ωB97M-V": 99.0, "PBE0-D3(BJ)": 93.9, "r²SCAN-D4": 85.1, "LC-ωPBE-D3(BJ)": 98.4, "ωB97M-V in C-PCM": 107.3}, "range_over_the_methods_kJ_per_mol": 22.2, "that_range_as_percent_of_ωB97M-V's_barrier": 22, "by_ωB97M-V_it_runs": "from the separate reactants to intermediate 1", "its_parts_by_ωB97M-V_kJ_per_mol": {"energy_in_a_vacuum": 17.2, "the_continuum": 11.2, "zero_point_energy": 16.8, "thermal_enthalpy": -6.8, "minus_T_times_entropy": 60.5}, "the_same_rise_by_the_structures'_B3LYP-D4_kJ_per_mol": 104.7}, "rates": [{"celsius": 25, "barrier_by_ωB97M-V_kJ_per_mol": 99.0, "log10_of_the_rate_per_second_in_pure_water": {"ωB97M-V": -4.5, "PBE0-D3(BJ)": -3.7, "r²SCAN-D4": -2.1, "LC-ωPBE-D3(BJ)": -4.4, "ωB97M-V in C-PCM": -6.0}}, {"celsius": 80, "barrier_by_ωB97M-V_kJ_per_mol": 110.3, "log10_of_the_rate_per_second_in_pure_water": {"ωB97M-V": -3.5, "PBE0-D3(BJ)": -2.7, "r²SCAN-D4": -1.4, "LC-ωPBE-D3(BJ)": -3.4, "ωB97M-V in C-PCM": -4.7}}, {"celsius": 160, "barrier_by_ωB97M-V_kJ_per_mol": 127.0, "log10_of_the_rate_per_second_in_pure_water": {"ωB97M-V": -2.4, "PBE0-D3(BJ)": -1.7, "r²SCAN-D4": -0.7, "LC-ωPBE-D3(BJ)": -2.3, "ωB97M-V in C-PCM": -3.4}}], "another_path": {"mechanism": "associative: the centre takes a new group, and the bond breaks afterwards", "points": ["the reactants' complex", {"point": "saddle 4", "what": "Between the two ends of its descents, Si6–O11 forms.", "unstable_mode_per_cm": "150i", "that_mode_mostly_changes": ["Si6–O11"], "free_energy_at_25_C_kJ_per_mol": {"ωB97M-V": 58.8, "PBE0-D3(BJ)": 65.6, "r²SCAN-D4": 60.3, "LC-ωPBE-D3(BJ)": 63.0, "ωB97M-V in C-PCM": 63.9}, "energy_without_thermal_terms_by_ωB97M-V_kJ_per_mol": 10.2, "note": "By ωB97M-V, with the thermal terms, it lies under a neighbouring minimum, and so is no barrier from that side.", "centre": "Si6", "centre's_charge": 1.89, "centre's_neighbours": [{"atoms": "Si6–O5", "group": "O(Si), which leaves", "length_ang": 1.64, "bond_order": 0.69, "charge": -0.99, "hydrogen_bonds_accepted": 1}, {"atoms": "Si6–O7", "group": "OH", "length_ang": 1.654, "bond_order": 0.73, "charge": -0.91, "hydrogen_bonds_accepted": 0, "angle_from_the_leaving_atom": 120}, {"atoms": "Si6–O8", "group": "OH", "length_ang": 1.693, "bond_order": 0.67, "charge": -0.94, "hydrogen_bonds_accepted": 0, "angle_from_the_leaving_atom": 102}, {"atoms": "Si6–O9", "group": "OH", "length_ang": 1.659, "bond_order": 0.73, "charge": -0.91, "hydrogen_bonds_accepted": 0, "angle_from_the_leaving_atom": 113}, {"atoms": "Si6–O11", "group": "OH₂", "length_ang": 2.258, "bond_order": 0.22, "charge": -0.75, "hydrogen_bonds_accepted": 0, "angle_from_the_leaving_atom": 82}]}, {"point": "intermediate 3", "what": "an adduct", "molecules": "Si₂C₃H₁₄O₅ + 3 H₂O", "free_energy_at_25_C_kJ_per_mol": {"ωB97M-V": 63.8, "PBE0-D3(BJ)": 66.8, "r²SCAN-D4": 62.4, "LC-ωPBE-D3(BJ)": 65.2, "ωB97M-V in C-PCM": 69.2}, "energy_without_thermal_terms_by_ωB97M-V_kJ_per_mol": 6.0, "centre": "Si6", "centre's_charge": 1.88, "centre's_neighbours": [{"atoms": "Si6–O5", "group": "O(Si), which leaves", "length_ang": 1.641, "bond_order": 0.7, "charge": -1.01, "hydrogen_bonds_accepted": 0}, {"atoms": "Si6–O7", "group": "OH", "length_ang": 1.727, "bond_order": 0.63, "charge": -0.95, "hydrogen_bonds_accepted": 0, "angle_from_the_leaving_atom": 98}, {"atoms": "Si6–O8", "group": "OH", "length_ang": 1.671, "bond_order": 0.71, "charge": -0.92, "hydrogen_bonds_accepted": 0, "angle_from_the_leaving_atom": 124}, {"atoms": "Si6–O9", "group": "OH", "length_ang": 1.688, "bond_order": 0.67, "charge": -0.88, "hydrogen_bonds_accepted": 1, "angle_from_the_leaving_atom": 114}, {"atoms": "Si6–O12", "group": "OH₂", "length_ang": 1.976, "bond_order": 0.35, "charge": -0.72, "hydrogen_bonds_accepted": 0, "angle_from_the_leaving_atom": 86}]}, {"point": "saddle 5", "what": "Between the two ends of its descents, H27 moves from O13 to O10 and H29 moves from O11 to O13.", "unstable_mode_per_cm": "663i", "that_mode_mostly_changes": ["O13–H27", "O10–H27"], "free_energy_at_25_C_kJ_per_mol": {"ωB97M-V": 104.9, "PBE0-D3(BJ)": 97.4, "r²SCAN-D4": 88.0, "LC-ωPBE-D3(BJ)": 101.2, "ωB97M-V in C-PCM": 114.6}, "energy_without_thermal_terms_by_ωB97M-V_kJ_per_mol": 45.2, "centre": "Si6", "centre's_charge": 1.86, "centre's_neighbours": [{"atoms": "Si6–O5", "group": "O(Si), which leaves", "length_ang": 1.69, "bond_order": 0.62, "charge": -0.99, "hydrogen_bonds_accepted": 1}, {"atoms": "Si6–O7", "group": "OH", "length_ang": 1.689, "bond_order": 0.69, "charge": -0.93, "hydrogen_bonds_accepted": 0, "angle_from_the_leaving_atom": 125}, {"atoms": "Si6–O8", "group": "OH", "length_ang": 1.706, "bond_order": 0.65, "charge": -0.88, "hydrogen_bonds_accepted": 1, "angle_from_the_leaving_atom": 115}, {"atoms": "Si6–O9", "group": "OH", "length_ang": 1.768, "bond_order": 0.58, "charge": -0.96, "hydrogen_bonds_accepted": 0, "angle_from_the_leaving_atom": 93}, {"atoms": "Si6–O11", "group": "OH", "length_ang": 1.792, "bond_order": 0.52, "charge": -0.86, "hydrogen_bonds_accepted": 1, "angle_from_the_leaving_atom": 88}], "other_changing_bonds": [{"atoms": "O10–H27", "length_ang": 1.202, "bond_order": 0.43}, {"atoms": "O11–H29", "length_ang": 1.465, "bond_order": 0.22}, {"atoms": "O13–H27", "length_ang": 1.22, "bond_order": 0.41}, {"atoms": "O13–H29", "length_ang": 1.048, "bond_order": 0.62}]}, "intermediate 1", "saddle 2", "intermediate 2", "saddle 3", "the products' complex"], "barrier_at_25_C_kJ_per_mol": {"ωB97M-V": 104.9, "PBE0-D3(BJ)": 97.4, "r²SCAN-D4": 88.0, "LC-ωPBE-D3(BJ)": 101.2, "ωB97M-V in C-PCM": 114.6}}, "net_reaction": {"about": "That bond's reaction with the neutral reagent, between separate molecules in the continuum with no explicit water, each at 1 mol/L but for water, which is pure. Against eight measured equilibria, ωB97M-V's net reactions are 28 kJ/mol (109%) too favourable for the four in which HF replaces a borate's OH, and 6 (47%) off on average for the rest.", "smiles": "C[Si](C)(C)O[Si](O)(O)O + O >> C[Si](C)(C)O + O[Si](O)(O)O", "free_energy_at_25_C_kJ_per_mol": {"ωB97M-V": 5.7, "PBE0-D3(BJ)": 6.3, "r²SCAN-D4": 4.5, "LC-ωPBE-D3(BJ)": 8.5, "CCSD(T)": 6.8, "ωB97M-V in C-PCM": 5.8}, "energy_without_thermal_terms_by_ωB97M-V_kJ_per_mol": 23.9}, "other_saddles_or_held_points": {"about": "These are the structures' own B3LYP-D4 energies, with no thermal terms, above the reactants' complex. None is on the paths above.", "list": [{"between": ["intermediate 3", "intermediate 2"], "is_a_saddle": true, "energy_kJ_per_mol": 109.4, "changing_bonds_ang": ["O–H 1.56", "O–H 1.55", "O–H 1.03", "O–H 1.20", "O–H 1.02", "O–H 1.22"]}]}, "starts_in_the_search": 10343, "series": ["Si(OH)₃ bound to another Si through O, in which what changes is the group that leaves", "Si(OH)₃–OSi(CH₃)₃ with each etchant"], "structures_ang": {"the separate cluster": ["C 0.528 1.488 2.069", "Si 0.647 0.422 0.548", "C 1.447 1.340 -0.864", "C 1.530 -1.180 0.903", "O -0.928 0.057 0.106", "Si -1.859 -0.747 -0.932", "O -2.754 -1.910 -0.203", "O -0.844 -1.360 -2.069", "O -3.027 0.198 -1.583", "H 0.018 0.955 2.888", "H -0.031 2.415 1.860", "H 1.535 1.771 2.421", "H 0.890 2.262 -1.099", "H 1.481 0.718 -1.773", "H 2.481 1.623 -0.605", "H 1.024 -1.739 1.708", "H 1.561 -1.822 0.007", "H 2.569 -0.990 1.221", "H -2.290 -2.606 0.285", "H -1.220 -1.874 -2.798", "H -2.757 0.979 -2.088"], "the reactants' complex": ["C -1.216 1.761 2.432", "Si -0.562 1.767 0.687", "C 1.284 2.006 0.655", "C -1.432 3.027 -0.371", "O -0.883 0.263 -0.007", "Si -1.390 -1.231 0.437", "O -0.329 -1.894 1.482", "O -2.866 -1.166 1.152", "O -1.626 -2.131 -0.896", "O 2.277 -1.679 0.920", "O 2.180 -1.588 -1.809", "O 0.349 0.272 -2.522", "O 0.402 -3.668 -1.730", "H -0.744 0.966 3.033", "H -1.001 2.726 2.921", "H -2.308 1.609 2.453", "H 1.681 1.895 -0.367", "H 1.788 1.270 1.303", "H 1.547 3.014 1.016", "H -1.065 2.992 -1.410", "H -1.257 4.045 0.017", "H -2.519 2.847 -0.383", "H 0.646 -1.799 1.294", "H -2.981 -0.589 1.921", "H -0.888 -2.726 -1.202", "H 2.325 -1.586 -0.063", "H 2.657 -0.861 1.273", "H 2.972 -1.558 -2.366", "H 1.573 -0.873 -2.140", "H -0.245 -0.068 -3.208", "H -0.183 0.260 -1.696", "H 0.677 -4.294 -1.042", "H 1.136 -3.008 -1.786"], "saddle 1": ["C 0.056 3.005 -1.266", "Si 1.230 1.791 -0.453", "C 2.570 2.725 0.460", "C 2.018 0.705 -1.760", "O 0.427 0.883 0.657", "Si -1.075 0.067 0.891", "O -1.120 -0.428 -0.736", "O -1.872 1.450 1.442", "O -0.347 -0.985 2.032", "O 0.568 -2.522 -1.286", "O -2.667 -3.328 0.777", "O -2.629 -0.835 1.120", "O -0.274 -3.467 1.059", "H 0.590 3.642 -1.992", "H -0.750 2.480 -1.804", "H -0.411 3.666 -0.517", "H 3.150 3.361 -0.231", "H 3.273 2.030 0.949", "H 2.140 3.376 1.239", "H 2.643 -0.078 -1.297", "H 2.665 1.304 -2.424", "H 1.259 0.208 -2.384", "H -1.957 -0.849 -0.979", "H -1.280 2.213 1.486", "H 0.571 -0.713 2.190", "H 0.040 -1.693 -1.164", "H 1.491 -2.228 -1.319", "H -2.727 -2.286 0.900", "H -1.482 -3.503 0.873", "H -3.076 -0.618 1.951", "H -2.949 -3.528 -0.131", "H -0.206 -2.594 1.548", "H 0.131 -3.253 0.167"], "intermediate 1": ["C 0.067 3.003 -1.274", "Si 1.228 1.782 -0.453", "C 2.573 2.709 0.461", "C 2.014 0.688 -1.756", "O 0.416 0.883 0.657", "Si -1.098 0.078 0.889", "O -1.138 -0.402 -0.746", "O -1.857 1.469 1.478", "O -0.342 -1.000 2.009", "O 0.550 -2.495 -1.234", "O -2.755 -3.418 0.757", "O -2.629 -0.809 1.118", "O -0.236 -3.379 1.055", "H 0.608 3.634 -2.000", "H -0.741 2.483 -1.813", "H -0.398 3.669 -0.528", "H 3.160 3.338 -0.230", "H 3.269 2.010 0.954", "H 2.146 3.366 1.237", "H 2.632 -0.097 -1.289", "H 2.666 1.283 -2.418", "H 1.254 0.196 -2.382", "H -1.974 -0.830 -0.982", "H -1.247 2.219 1.526", "H 0.576 -0.723 2.160", "H 0.022 -1.658 -1.157", "H 1.477 -2.211 -1.270", "H -2.792 -2.415 0.859", "H -1.247 -3.545 0.893", "H -3.067 -0.601 1.955", "H -3.057 -3.606 -0.145", "H -0.236 -2.466 1.535", "H 0.158 -3.154 0.135"], "saddle 2": ["C 0.995 -2.440 -1.762", "Si -0.011 -1.712 -0.369", "C 0.546 -2.485 1.240", "C -1.837 -2.034 -0.585", "O 0.291 -0.057 -0.226", "Si -0.396 1.342 -1.150", "O -1.590 1.459 0.058", "O -1.079 2.675 -2.083", "O -0.567 0.332 -2.476", "O 2.376 2.749 1.392", "O 1.076 2.155 -0.897", "O -1.310 1.085 2.715", "O 1.138 0.522 1.984", "H 0.660 -2.085 -2.747", "H 0.913 -3.541 -1.746", "H 2.061 -2.183 -1.646", "H 0.376 -3.574 1.195", "H -0.019 -2.091 2.101", "H 1.618 -2.319 1.429", "H -2.225 -1.623 -1.528", "H -2.022 -3.122 -0.582", "H -2.412 -1.593 0.246", "H -2.252 2.140 -0.130", "H -1.174 3.512 -1.608", "H -0.986 0.776 -3.226", "H 1.984 2.600 0.492", "H 3.334 2.658 1.278", "H 1.101 2.987 -1.393", "H 0.786 0.257 0.931", "H -1.804 0.300 2.997", "H -1.511 1.194 1.748", "H 1.667 1.375 1.905", "H 0.271 0.743 2.446"], "intermediate 2": ["C 0.469 1.105 -3.024", "Si -0.204 1.295 -1.301", "C 0.633 2.654 -0.346", "C -2.047 1.567 -1.350", "O -0.002 -0.190 -0.465", "Si 1.563 -0.999 0.433", "O 0.929 -2.476 -0.053", "O 2.437 -0.135 -0.687", "O 0.962 -0.226 1.796", "O -1.493 0.807 2.453", "O 2.864 -1.692 1.308", "O -1.084 -3.500 1.598", "O -2.183 -1.127 0.623", "H 0.014 0.235 -3.526", "H 0.224 2.003 -3.616", "H 1.561 0.977 -3.030", "H 1.721 2.505 -0.285", "H 0.231 2.717 0.678", "H 0.445 3.620 -0.844", "H -2.264 2.498 -1.900", "H -2.565 0.741 -1.863", "H -2.469 1.665 -0.337", "H 0.297 -2.430 -0.786", "H 3.393 -0.179 -0.544", "H 1.474 -0.435 2.592", "H -1.620 0.660 3.402", "H -0.578 0.488 2.262", "H 3.339 -2.396 0.845", "H -0.867 -0.574 -0.090", "H -0.257 -3.257 1.126", "H -0.858 -3.455 2.539", "H -2.158 -0.481 1.367", "H -1.907 -1.984 1.025"], "saddle 3": ["C 0.453 0.167 -2.667", "Si -0.353 1.228 -1.364", "C 0.335 2.959 -1.362", "C -2.204 1.260 -1.603", "O -0.083 0.548 0.167", "Si 1.749 -0.388 1.038", "O 1.074 0.208 2.435", "O 2.457 0.727 0.049", "O 1.076 -1.731 0.326", "O -0.892 -1.396 3.646", "O 3.067 -1.184 1.719", "O -1.411 -2.507 -0.601", "O -2.203 -0.651 1.285", "H 0.045 -0.856 -2.649", "H 0.259 0.592 -3.667", "H 1.543 0.108 -2.526", "H 1.426 2.962 -1.219", "H -0.121 3.560 -0.559", "H 0.114 3.454 -2.323", "H -2.627 0.243 -1.599", "H -2.702 1.843 -0.812", "H -2.448 1.725 -2.573", "H 0.429 0.919 2.302", "H 3.422 0.650 -0.001", "H 1.570 -2.543 0.521", "H -0.640 -2.332 3.671", "H -0.089 -0.926 3.331", "H 3.581 -0.683 2.368", "H -0.892 0.145 0.597", "H -0.499 -2.255 -0.323", "H -1.480 -3.454 -0.411", "H -1.839 -0.980 2.139", "H -2.119 -1.413 0.667"], "the products' complex": ["C -1.365 3.157 0.654", "Si -1.149 1.717 -0.508", "C -1.293 2.229 -2.296", "C -2.363 0.354 -0.119", "O 0.418 1.160 -0.233", "Si 0.882 -1.524 2.262", "O -0.397 -2.192 1.459", "O 2.222 -2.215 1.660", "O 0.702 -1.954 3.833", "O -0.236 -2.818 -1.230", "O 3.531 -1.062 -0.354", "O 1.328 -0.741 -1.926", "O 0.883 0.099 2.154", "H -0.649 3.964 0.426", "H -1.209 2.844 1.700", "H -2.384 3.570 0.573", "H -2.307 2.608 -2.509", "H -0.572 3.025 -2.544", "H -1.105 1.374 -2.967", "H -2.313 0.073 0.946", "H -2.157 -0.545 -0.723", "H -3.395 0.680 -0.335", "H -1.286 -1.853 1.644", "H 2.722 -1.767 0.921", "H 1.365 -1.660 4.476", "H 0.755 -1.538 -1.760", "H 0.201 -3.679 -1.313", "H 2.806 -0.902 -1.007", "H 3.853 -0.180 -0.113", "H 1.318 -0.585 -2.882", "H 0.760 0.499 -0.887", "H 0.741 0.521 1.259", "H -0.307 -2.658 -0.260"], "saddle 4": ["C -1.664 -2.216 -0.841", "Si -1.747 -0.451 -0.247", "C -3.125 0.481 -1.087", "C -1.931 -0.371 1.606", "O -0.328 0.341 -0.661", "Si 1.147 0.031 -1.309", "O 1.642 -1.529 -1.543", "O 0.891 0.409 -2.939", "O 2.283 1.162 -0.883", "O 4.247 -1.340 0.990", "O 1.580 -0.642 0.802", "O -0.274 2.871 0.552", "O 1.110 1.483 2.496", "H -1.487 -2.264 -1.927", "H -0.860 -2.774 -0.335", "H -2.619 -2.726 -0.630", "H -3.137 1.536 -0.766", "H -4.104 0.040 -0.838", "H -3.006 0.459 -2.182", "H -2.874 -0.852 1.917", "H -1.100 -0.887 2.112", "H -1.951 0.674 1.957", "H 1.605 -1.801 -2.473", "H 0.345 1.189 -3.108", "H 2.540 1.737 -1.620", "H 4.504 -1.647 1.874", "H -0.362 2.042 0.034", "H 1.416 0.097 1.437", "H 2.532 -0.874 0.906", "H 4.831 -0.585 0.816", "H -1.182 3.118 0.785", "H 0.577 2.058 1.896", "H 0.501 1.231 3.206"], "intermediate 3": ["C -2.032 0.726 -1.659", "Si -0.322 0.047 -1.981", "C 0.576 1.118 -3.220", "C -0.415 -1.722 -2.564", "O 0.541 0.038 -0.567", "Si 1.069 0.959 0.683", "O 2.598 1.413 0.020", "O 0.614 2.548 0.930", "O 1.679 0.070 1.981", "O -0.826 1.279 4.102", "O -1.506 -1.935 1.299", "O -0.695 0.607 1.499", "O 0.999 -2.596 2.133", "H -2.619 0.753 -2.592", "H -2.577 0.103 -0.932", "H -1.982 1.752 -1.259", "H 1.595 0.740 -3.405", "H 0.659 2.155 -2.853", "H 0.039 1.141 -4.183", "H -0.972 -1.793 -3.513", "H -0.930 -2.354 -1.821", "H 0.592 -2.140 -2.727", "H 3.023 0.718 -0.501", "H 1.294 3.170 0.634", "H 2.646 0.111 2.024", "H -0.156 0.783 4.599", "H -1.668 1.040 4.522", "H -1.643 -2.193 0.375", "H -0.630 -2.323 1.550", "H -0.769 0.841 2.463", "H -1.023 -0.331 1.398", "H 1.297 -1.655 2.082", "H 1.542 -3.067 1.483"], "saddle 5": ["C 1.571 0.226 2.546", "Si 0.512 -0.849 1.448", "C 1.365 -2.467 1.077", "C -1.152 -1.152 2.237", "O 0.211 -0.064 0.004", "Si 0.953 1.189 -0.853", "O 1.825 2.456 -0.156", "O 0.650 1.192 -2.532", "O 2.467 0.295 -1.045", "O -2.113 -0.815 -1.117", "O -0.533 2.160 -0.609", "O -1.610 0.078 -3.536", "O -2.846 1.285 -0.194", "H 2.560 0.411 2.099", "H 1.724 -0.269 3.519", "H 1.090 1.200 2.733", "H 0.753 -3.088 0.402", "H 1.536 -3.041 2.004", "H 2.342 -2.300 0.595", "H -1.035 -1.663 3.208", "H -1.681 -0.201 2.414", "H -1.790 -1.783 1.597", "H 2.771 2.260 -0.109", "H 1.384 0.794 -3.023", "H 2.339 -0.645 -1.225", "H -2.001 -0.595 -2.095", "H -2.594 0.179 -0.644", "H -0.495 3.044 -0.998", "H -1.901 1.721 -0.318", "H -0.769 0.517 -3.237", "H -1.340 -0.564 -4.211", "H -1.193 -0.716 -0.744", "H -2.999 1.205 0.762"]}, "run_times": ["search by a learned potential (OrbMol-v2) plus a model of solvation (33 atoms): 1,079 s on 32 vCPUs (AMD EPYC).", "convergence of saddles, with the descents to their ends, by B3LYP-D4 in C-PCM water, in PySCF, 7 runs (33 atoms): 585 to 1,156 s each on 16 vCPUs (AMD EPYC, Intel Xeon).", "relaxation of the lowest candidates by B3LYP-D4 in C-PCM water, in PySCF, 6 runs (33 atoms): 47 to 644 s each on 16 vCPUs (AMD EPYC, Intel Xeon).", "vibrations by B3LYP-D4 in C-PCM water, in PySCF, 10 runs (33 atoms): 517 to 1,062 s each on 32 vCPUs (AMD EPYC, Intel Xeon).", "def2-TZVPD single points in PySCF, in four functionals in SMD water, and in ωB97M-V also in C-PCM and a vacuum, 14 runs (33 atoms): 745 to 997 s each on 8 vCPUs (AMD EPYC, Intel Xeon).", "search by a learned potential (OrbMol-v2) plus a model of solvation, 3 runs (12 to 21 atoms): 20 to 305 s each on 16 vCPUs (AMD EPYC, Intel Xeon).", "relaxation of the lowest candidates by B3LYP-D4 in C-PCM water, in PySCF (21 atoms): 327 s on 8 vCPUs (AMD EPYC).", "vibrations by B3LYP-D4 in C-PCM water, in PySCF (21 atoms): 338 s on 16 vCPUs (AMD EPYC).", "relaxation of the lowest candidates by B3LYP-D4 in C-PCM water, in PySCF, 4 runs (3 to 15 atoms): 17 to 133 s each on 4 vCPUs (AMD EPYC).", "vibrations by B3LYP-D4 in C-PCM water, in PySCF, 4 runs (3 to 15 atoms): 7 to 264 s each on 4 vCPUs (AMD EPYC, Intel Xeon).", "search by a learned potential (OrbMol-v2) plus a model of solvation, 2 runs (3 to 9 atoms): 10 to 208 s each on 4 vCPUs (AMD EPYC).", "def2-TZVPD single points in PySCF, in four functionals in SMD water, and in ωB97M-V also in C-PCM and a vacuum, 5 runs (3 to 21 atoms): 18 to 441 s each on 4 vCPUs (AMD EPYC, Intel Xeon)."]}